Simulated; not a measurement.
{"formula": "Sn7GeO16", "space_group": "Immm", "property": "surface energy and band edges", "of": {"face": "(1 0 0)", "termination": "4 O, with Sn7GeO8 at 1.32 Å beneath it as cut"}, "method": {"name": "r²SCAN on a slab, with HSE06 for the band edges that are marked so", "program": "dft", "known_error": "In our tests on ten faces, ionisation energies were on average 0.4 eV off in HSE06 and 0.8 in r²SCAN, and up to 1.1 and 1.7 too low (MgO), and seven faces' affinities 0.3 and 0.4 eV off on average, and up to 0.9 and 1.2; the surface energy is untested."}, "notes": ["The band edges are the crystal's own, and leave out the face's states in the gap.", "The cut breaks 7.1 Sn–O (2.02 to 2.05 Å) and 2.4 Ge–O (1.97 Å) bonds per nm², for the two new faces together.", "The slab is bare and stoichiometric. A learned potential (PET-OMat) chose its cut and starting positions, from which r²SCAN relaxed it, with its middle held. A reconstruction may have been missed.", "The values leave out spin–orbit coupling.", "The remaining notes are on the crystal's structure and ground state.", "The gap of an oxide of Zn, Cd, In or tetravalent Sn in r²SCAN is often half the real one."], "caution": "Some of these results are doubtful; see the notes after them.", "values": {"surface_energy_J_per_m2": 1.29, "ionisation_energy_eV": 8.16, "electron_affinity_eV": 6.41, "ionisation_energy_hse06_eV": 9.09, "electron_affinity_hse06_eV": 6.25, "gap_at_face_eV": 1.17, "filled_surface_states_above_valence_top_eV": 0.57, "tensile_surface_stress_averaged_over_directions_N_per_m": 0.8, "outer_atoms_move_out_from_slab_middle_A": {"O": {"least": -0.08, "greatest": 0.11}}}, "structure": {"cell": {"a": 6.671, "b": 6.682, "c": 12.634}, "sites": [["Sn", "2a", 0, 0, 0], ["Sn", "4i", 0, 0, 0.2544], ["Sn", "4j", 0.5, 0, 0.1233], ["Sn", "4j", 0.5, 0, 0.3765], ["Ge", "2c", 0.5, 0.5, 0], ["O", "4e", 0.3035, 0, 0], ["O", "4f", 0.2051, 0.5, 0], ["O", "8l", 0, 0.1872, 0.3849], ["O", "8l", 0, 0.1944, 0.1268], ["O", "8m", 0.3064, 0, 0.2491]], "relaxed_in": "r²SCAN", "starting_structure": "an ordered model of a disordered alloy, made by putting other elements into a structure from the Materials Project or the Crystallography Open Database and relaxing it with the learned potential PET-OMat", "slab": {"atoms": 144, "thickness_A": 20.0, "surface_cell": {"a": 6.68, "b": 12.63, "gamma": 90.0}}}, "ground_state": {"method": "r²SCAN", "program": "dft", "energy_above_hull_meV_per_atom": 20, "magnetic_order": "none"}, "notes_on_the_results": {"notes": ["The surface stress isn't converged with thickness: a thinner slab gives 1.2 N/m."]}, "run_times": {"this_property": ["The learned potential PET-OMat, first guess at the structure, which DFT may not use (24 atoms): 9 s on 4 vCPUs (Intel Xeon).", "The learned potential PET-OMat, screening and relaxations of candidate slabs, 4 runs: from 84 s (at most 128 atoms, 1 face) to 6.2 min (at most 128 atoms, 13 faces) on 16 vCPUs, summing to 12 min.", "r²SCAN relaxation in a fixed cell, 6 runs (cell with vacuum): from 34 s (72 atoms, 9 k-points, 5 steps) to 92 s (144 atoms, 6 k-points, 6 steps) on 16 vCPUs (AMD EPYC), summing to 6.5 min.", "r²SCAN single point, 8 runs (cell with vacuum): from 13 s (72 atoms, 4 k-points) to 62 s (144 atoms, 6 k-points) on 16 vCPUs (AMD EPYC), summing to 5.3 min.", "r²SCAN single point, 5 runs: from 11 s (24 atoms, 54 k-points) to 54 s (96 atoms, 2 k-points, cell with vacuum) on 4 vCPUs (AMD EPYC), summing to 2.4 min.", "r²SCAN single point with band energies, 3 runs (cell with vacuum): from 1.9 min (120 atoms, 9 k-points, bands at 13 k-points) to 2.2 min (144 atoms, 6 k-points, bands at 14 k-points) on 16 vCPUs (AMD EPYC), summing to 6.2 min.", "r²SCAN single point with band energies, 2 runs (24 atoms, bands at 1 k-point): 9 s (32 k-points) and 9 s (3×3×3 k-mesh) on 4 vCPUs (AMD EPYC).", "HSE06 single point (24 atoms, 32 k-points): 17 s on 16 vCPUs (AMD EPYC).", "HSE06 single point, 3 runs (cell with vacuum): from 12 min (72 atoms, 4 k-points) to 25 min (96 atoms, 2 k-points) on 16 vCPUs (AMD EPYC), summing to 62 min.", "Together these used 25 vCPU-hours.", "These runs were for 3 cuts of its faces together."]}}